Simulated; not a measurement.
{"formula": "AgZrGe2O7", "space_group": "C2", "property": "phonon spectrum", "method": {"name": "harmonic phonons by finite displacements in r²SCAN", "program": "Our DFT code for the forces and phonopy 4.13 for the interpolation, with our own scripts for the force constants and sums", "known_error": "In our tests of r²SCAN, 11 of 136 crystals with a measured structure had an imaginary mode, and in 7 crystals whose lowest mode was at 20i to 73i cm⁻¹, VASP's lay within 9 cm⁻¹ of it."}, "notes": ["The force constants are from frozen waves at 6 distinct wavevectors, on a superlattice that is at least 9 Å across.", "The LO–TO splitting is from Born charges and ε∞ found by perturbation theory in our DFT code with PBEsol+U, on the crystal as relaxed in PBEsol+U, with a U of 5 eV on Ag, so the longitudinal modes and the highest frequency are less sure than the rest.", "The optical frequencies at Γ are without the shift of the longitudinal modes.", "The zone's boundary is listed only where a wave doubles the cell.", "The dispersion's lines are in the reciprocal axes of the conventional cell, and run from Γ up to the wave that doubles the primitive cell. A point with * is interpolated, which is least sure for the lowest branches, and can make a real mode imaginary. At ζ = 0 the longitudinal modes have their shift for that direction. On a superlattice under 10 Å across, a low mode with * can be off by half or more, as one was in our test of HfVGe. A mode with * that lies below the lowest calculated one may be the interpolation's own error.", "A negative frequency is an imaginary one.", "Wavevectors q are in the reciprocal axes of the conventional cell. After ≡ comes the shortest equivalent one.", "The remaining notes are on the crystal's structure and ground state.", "r²SCAN can choose the wrong magnetic order, or give one to a crystal that really has none."], "caution": "Some of these results are doubtful; see the notes after them.", "structure": {"cell": {"a": 6.955, "b": 8.741, "c": 4.973, "beta": 103.91}, "sites": [["Ag", "2a", 0, 0, 0], ["Zr", "2a", 0, 0.6172, 0], ["Ge", "4c", 0.2095, 0.2888, 0.4143], ["O", "2b", 0, 0.2112, 0.5], ["O", "4c", 0.1069, 0.8035, 0.2759], ["O", "4c", 0.1654, 0.465, 0.254], ["O", "4c", 0.2466, 0.6482, 0.8181]], "relaxed_in": "r²SCAN", "starting_structure": "a calculated one from the Open Quantum Materials Database"}, "values": {"has_imaginary_modes": true, "most_imaginary_frequency_cm-1": -27, "most_imaginary_at": "Γ", "highest_frequency_cm-1": 933, "optical_frequencies_at_gamma_cm-1": [-27, 97, 104, 123, 138, 139, 183, 189, 222, 226, 243, 271, 277, 300, 317, 350, 360, 363, 399, 407, 456, 478, 512, 699, 715, 730, 751, 823, 896, 918], "highest_longitudinal_frequency_at_gamma_cm-1": 931, "frequencies_at_zone_boundary_cm-1": {"q = (1, 0, 0) ≡ (0, 1, 0)": [-21, 80, 108, 110, 115, 128, 139, 146, 186, 198, 203, 208, 234, 243, 257, 273, 299, 300, 347, 349, 356, 413, 421, 427, 486, 558, 703, 726, 749, 803, 821, 910, 923], "q = (0, 0, 1/2)": [-17, 86, 91, 109, 116, 125, 127, 158, 176, 187, 200, 208, 231, 237, 246, 255, 315, 334, 349, 350, 370, 405, 417, 448, 497, 509, 720, 723, 748, 783, 859, 901, 924], "q = (1, 0, 1/2) ≡ (0, 1, 1/2)": [-2, 69, 85, 94, 98, 100, 125, 149, 162, 179, 183, 226, 230, 243, 248, 250, 276, 356, 358, 367, 371, 411, 426, 433, 461, 531, 713, 722, 736, 745, 859, 890, 925], "q = (1/2, 1/2, 0)": [26, 62, 88, 101, 112, 115, 127, 141, 164, 172, 208, 217, 232, 239, 261, 290, 309, 320, 332, 353, 358, 408, 427, 464, 490, 537, 708, 722, 746, 781, 823, 905, 933], "q = (1/2, 1/2, 1/2)": [29, 65, 83, 94, 106, 117, 139, 146, 170, 174, 204, 213, 221, 237, 247, 288, 304, 330, 338, 354, 382, 412, 441, 446, 466, 520, 706, 721, 746, 762, 857, 889, 930]}, "dispersion_cm-1": {"(ζ, 0, 0)": {"ζ = 0": [0, 0, 0, 26, 102, 104, 134, 138, 139, 187, 189, 222, 235, 254, 277, 291, 300, 317, 350, 360, 368, 407, 408, 478, 503, 512, 702, 730, 751, 759, 823, 896, 930], "ζ = 1/2*": [26, 72, 90, 102, 112, 120, 122, 146, 150, 165, 198, 222, 238, 249, 266, 288, 312, 327, 331, 351, 355, 411, 428, 458, 481, 544, 712, 720, 749, 778, 824, 904, 930], "ζ = 1": [-21, 80, 108, 110, 115, 128, 139, 146, 186, 198, 203, 208, 234, 243, 257, 273, 299, 300, 347, 349, 356, 413, 421, 427, 486, 558, 703, 726, 749, 803, 821, 910, 923]}, "(0, ζ, 0)": {"ζ = 0": [-27, 0, 0, 0, 97, 105, 123, 138, 139, 183, 196, 226, 228, 243, 271, 277, 300, 319, 360, 363, 364, 399, 424, 456, 498, 535, 699, 715, 741, 776, 823, 918, 920], "ζ = 1/3*": [-31, 36, 53, 78, 110, 114, 129, 137, 138, 182, 204, 220, 223, 248, 273, 273, 295, 314, 355, 361, 365, 400, 425, 450, 496, 540, 701, 717, 744, 781, 822, 919, 920], "ζ = 1/2*": [-28, 53, 74, 101, 115, 129, 130, 138, 147, 181, 209, 216, 219, 252, 268, 276, 292, 308, 352, 358, 363, 401, 426, 444, 492, 546, 702, 719, 746, 787, 821, 916, 922], "ζ = 1": [-21, 80, 108, 110, 115, 128, 139, 146, 186, 198, 203, 208, 234, 243, 257, 273, 299, 300, 347, 349, 356, 413, 421, 427, 486, 558, 703, 726, 749, 803, 821, 910, 923]}, "(0, 0, ζ)": {"ζ = 0": [-17, 0, 0, 0, 99, 104, 123, 138, 140, 183, 189, 222, 235, 261, 277, 287, 317, 318, 350, 360, 364, 399, 407, 458, 478, 512, 714, 730, 751, 776, 859, 896, 918], "ζ = 1/8*": [-24, 22, 41, 56, 100, 108, 125, 137, 144, 181, 193, 218, 236, 256, 275, 282, 317, 322, 353, 356, 365, 401, 408, 456, 482, 512, 715, 730, 750, 777, 859, 897, 919], "ζ = 1/4*": [-21, 53, 68, 94, 107, 113, 130, 138, 156, 175, 203, 208, 234, 248, 266, 272, 320, 327, 346, 359, 365, 404, 411, 452, 489, 511, 716, 728, 749, 780, 859, 899, 921], "ζ = 1/2": [-17, 86, 91, 109, 116, 125, 127, 158, 176, 187, 200, 208, 231, 237, 246, 255, 315, 334, 349, 350, 370, 405, 417, 448, 497, 509, 720, 723, 748, 783, 859, 901, 924]}}, "density_of_states": {"bin_width_cm-1": 50, "percent_of_modes": [3, 7, 13, 8, 11, 7, 7, 7, 8, 4, 3, 0, 0, 0, 9, 3, 2, 3, 5], "percent_imaginary": 1.0}, "mean_frequency_cm-1": null, "zero_point_energy_meV_per_atom": null, "vibrational_entropy_J_per_K_mol_atoms": null, "isochoric_heat_capacity_J_per_K_mol_atoms": null}, "ground_state": {"method": "r²SCAN", "program": "our DFT code", "energy_above_hull_meV_per_atom": 73, "magnetic_order": "antiferromagnetic"}, "notes_on_the_results": {"notes": ["There are imaginary modes at 4 of the 6 wavevectors that were calculated. The lowest calculated mode is 27i cm⁻¹ at Γ. It has 72% of its kinetic energy on Ag, 13% on Ge and 13% on O. Ag moves furthest. So the crystal would distort at 0 K, unless zero-point motion prevents it. Heat can make such a structure stable, which harmonic phonons can't show.", "The sums over the modes don't count as values, since they need every mode to be real. With every imaginary mode, which is 1.0% of all, taken as a real one of the same size, the sums over the zone give a mean frequency of 368 cm⁻¹, a zero-point energy of 68.4 meV per atom, and at 298 K an entropy of 22.2 and a heat capacity of 18.8 J/(K·mol of atoms). The lowest gap in the spectrum runs from 382 to 399 cm⁻¹.", "The forces are those of its calculated antiferromagnetic order at 0 K.", "The remaining notes are on the crystal's structure and ground state.", "Without a U, the gap in r²SCAN of a compound with moments on an open d shell can be several times too narrow."]}, "run_times": {"this_property": ["Our DFT code, r²SCAN single point, 155 runs (spin-polarised): from 15 s (22 atoms, 192 k-points) to 5.2 min (44 atoms, 96 k-points) on 16 vCPUs, summing to 2.8 h.", "Our DFT code, PBEsol+U single point, 4 runs (22 atoms, spin-polarised): from 7 s (20 k-points, light settings) to 17 s (36 k-points) on 4 vCPUs (AMD EPYC), summing to 47 s.", "Our DFT code, PBEsol+U single point, 2 runs (22 atoms, spin-polarised): 12 s (160 k-points) and 25 s (144 k-points) on 16 vCPUs.", "Our DFT code, PBEsol+U search for the lowest filling of the orbitals, 2 runs (22 atoms, 12 k-points, spin-polarised, light settings): 6 to 7 s each on 4 vCPUs (AMD EPYC).", "Our DFT code, PBEsol+U relaxation (22 atoms, 60 k-points, spin-polarised, 6 steps): 25 s on 16 vCPUs (Intel Xeon).", "Our DFT code, PBEsol+U single point with band energies, 3 runs (22 atoms, 144 k-points, spin-polarised): from 26 s (bands at 11 k-points) to 73 s (bands at 149 k-points) on 16 vCPUs (Intel Xeon), summing to 2.4 min.", "Our DFT code, PBEsol+U DFPT permittivity and Born charges with their ground state (22 atoms, 80 k-points, further k-points of its own for the field's response, spin-polarised): 70 s on 16 vCPUs (Intel Xeon).", "phonopy, phonon spectrum and thermal properties from given force constants (11 atoms): 4 s on 4 vCPUs (AMD EPYC).", "phonopy, phonon density of states from given force constants (11 atoms): 3 s on 4 vCPUs (AMD EPYC).", "phonopy, phonon dispersion from given force constants (11 atoms): 2 s on 4 vCPUs (AMD EPYC).", "Together these used 47 vCPU-hours."]}}